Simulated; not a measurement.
{"material": "amorphous Sc₀.₉La₀.₁O₁.₅ on GaN", "family": "amorphous insulators on GaN and silicon carbide", "design": {"channel": "GaN", "host": "Sc", "guest": "La", "share": 0.1, "nitrogen": 0}, "what": "one periodic stack of amorphous Sc₀.₉La₀.₁O₁.₅ and GaN(0001), with two interfaces", "formula": "Ga120La4Sc40H18N120O75", "method": "Quenched from the melt with the learned potential PET-MAD, and partly relaxed in r²SCAN with the channel's inner planes held. The barriers use this stack's line-up, HSE06 edges for the channel, and dielectric-dependent PBE0 edges for the vibrating glass. The channel is two mirrored halves, whose backs are capped with hydrogen and face each other across a gap.", "check_against_measurements": {"summary": "Barriers for holes were compared with 18 photoemission values from three groups, mostly of simple oxides on GaN. A change of insulator within one group's values was 0.63 eV off, against 1.03 eV for predicting no change, but among the metal oxides alone it was hardly better than predicting no change. Barriers for electrons failed the same check (1.6 eV off, no better than no change), and oxynitrides, the interface's own dipole and the other properties are unchecked.", "properties": {"barrier for holes": {"bar": "missed, with an error in a change of 0.63 eV, where 0.5 was allowed and predicting no change gives 1.03", "least_change_taken_as_resolved": "0.65 eV"}}, "failed": {"barrier for electrons": "an error in a change of 1.63 eV, against a bar of 0.50 and 1.60 for predicting no change"}}, "known_limit": "Against 12 measured cases on GaN and SiC, ten of this method's conduction edges were within about 0.8 eV, as often high as low. MgO's was about 3 eV too low, and that of an oxide of Al and Ti 1.5 eV too high. So a change in the barrier for electrons between insulators was no better than predicting none.", "caveats": ["By our own rule, a cell is partly crystallised if its cations' strongest Bragg peak is over half a perfect crystal's. Glassy ones have 0.15 to 0.4 of it, and some lie between.", "The hybrid's gaps of these glasses can miss those of real films by about 2 eV either way. Silica's is 9.9 eV against a measured 8.9 (Afanas'ev and Stesmans, 2000), and MgO's barriers on GaN are 2.3 eV for holes and 0.1 for electrons, against a measured 1.2 and 2.8 (Supardan and colleagues, 2019)."], "quench_ps": 13.8, "partly_crystallised": false, "strongest_bragg_peak_of_the_cations": 0.271, "barriers_ev": {"electrons": 1.711, "holes": 1.014}, "r2scan_gap_at_one_k_point_ev": 2.257, "largest_force_left_ev_angstrom": 0.112, "structure_from_learned_potential": {"lattice_angstrom": [[9.567, 5.524, 0.0], [-9.567, 5.524, 0.0], [0.0, 0.0, 47.85]], "sites_fractional": [["Ga", 0.0064, 0.5017, 0.5857], ["Ga", 0.1742, 0.8371, 0.5876], ["Ga", 0.0046, 0.0023, 0.5875], ["Ga", 0.1714, 0.3335, 0.5865], ["Ga", 0.3379, 0.6693, 0.5845], ["Ga", 0.3341, 0.1662, 0.5872], ["Ga", 0.5039, 0.504, 0.5864], ["Ga", 0.6695, 0.8335, 0.5873], ["Ga", 0.5036, 0.0019, 0.5876], ["Ga", 0.6724, 0.3337, 0.5853], ["Ga", 0.8381, 0.6679, 0.5859], ["Ga", 0.8372, 0.1668, 0.5876], ["N", 0.1704, 0.6705, 0.5726], ["N", 0.3389, 0.0032, 0.5733], ["N", 0.1695, 0.1668, 0.5732], ["N", 0.337, 0.5005, 0.5725], ["N", 0.5061, 0.8375, 0.5731], ["N", 0.503, 0.3342, 0.5738], ["N", 0.6715, 0.6692, 0.573], ["N", 0.8364, 0.9995, 0.5737], ["N", 0.6703, 0.1661, 0.5732], ["N", 0.8382, 0.5013, 0.5728], ["N", 0.0053, 0.8358, 0.5737], ["N", 0.0031, 0.3324, 0.5733], ["Ga", 0.1668, 0.6675, 0.532], ["Ga", 0.3341, 0.0004, 0.5325], ["Ga", 0.1669, 0.1664, 0.5323], ["Ga", 0.3339, 0.4997, 0.5319], ["Ga", 0.5014, 0.8345, 0.5323], ["Ga", 0.4999, 0.3332, 0.5325], ["Ga", 0.6674, 0.6675, 0.5322], ["Ga", 0.8338, 0.9999, 0.5327], ["Ga", 0.667, 0.166, 0.5324], ["Ga", 0.8339, 0.5002, 0.5319], ["Ga", 0.0012, 0.8341, 0.5326], ["Ga", 0.0001, 0.3327, 0.5324], ["N", 0.0, 0.5, 0.5187], ["N", 0.1667, 0.8333, 0.5187], ["N", 0.0, 0.0, 0.5187], ["N", 0.1667, 0.3333, 0.5187], ["N", 0.3333, 0.6667, 0.5187], ["N", 0.3333, 0.1667, 0.5187], ["N", 0.5, 0.5, 0.5187], ["N", 0.6667, 0.8333, 0.5187], ["N", 0.5, 0.0, 0.5187], ["N", 0.6667, 0.3333, 0.5187], ["N", 0.8333, 0.6667, 0.5187], ["N", 0.8333, 0.1667, 0.5187], ["Ga", 0.0, 0.5, 0.4778], ["Ga", 0.1667, 0.8333, 0.4778], ["Ga", 0.0, 0.0, 0.4778], ["Ga", 0.1667, 0.3333, 0.4778], ["Ga", 0.3333, 0.6667, 0.4778], ["Ga", 0.3333, 0.1667, 0.4778], ["Ga", 0.5, 0.5, 0.4778], ["Ga", 0.6667, 0.8333, 0.4778], ["Ga", 0.5, 0.0, 0.4778], ["Ga", 0.6667, 0.3333, 0.4778], ["Ga", 0.8333, 0.6667, 0.4778], ["Ga", 0.8333, 0.1667, 0.4778], ["N", 0.1667, 0.6667, 0.4644], ["N", 0.3333, 1.0, 0.4644], ["N", 0.1667, 0.1667, 0.4644], ["N", 0.3333, 0.5, 0.4644], ["N", 0.5, 0.8333, 0.4644], ["N", 0.5, 0.3333, 0.4644], ["N", 0.6667, 0.6667, 0.4644], ["N", 0.8333, 1.0, 0.4644], ["N", 0.6667, 0.1667, 0.4644], ["N", 0.8333, 0.5, 0.4644], ["N", 0.0, 0.8333, 0.4644], ["N", 1.0, 0.3333, 0.4644], ["Ga", 0.1667, 0.6667, 0.4235], ["Ga", 0.3333, 1.0, 0.4235], ["Ga", 0.1667, 0.1667, 0.4235], ["Ga", 0.3333, 0.5, 0.4235], ["Ga", 0.5, 0.8333, 0.4235], ["Ga", 0.5, 0.3333, 0.4235], ["Ga", 0.6667, 0.6667, 0.4235], ["Ga", 0.8333, 1.0, 0.4235], ["Ga", 0.6667, 0.1667, 0.4235], ["Ga", 0.8333, 0.5, 0.4235], ["Ga", 0.0, 0.8333, 0.4235], ["Ga", 1.0, 0.3333, 0.4235], ["N", 0.0, 0.5, 0.4102], ["N", 0.1667, 0.8333, 0.4102], ["N", 0.0, 0.0, 0.4102], ["N", 0.1667, 0.3333, 0.4102], ["N", 0.3333, 0.6667, 0.4102], ["N", 0.3333, 0.1667, 0.4102], ["N", 0.5, 0.5, 0.4102], ["N", 0.6667, 0.8333, 0.4102], ["N", 0.5, 0.0, 0.4102], ["N", 0.6667, 0.3333, 0.4102], ["N", 0.8333, 0.6667, 0.4102], ["N", 0.8333, 0.1667, 0.4102], ["Ga", 0.0, 0.5, 0.3693], ["Ga", 0.1667, 0.8333, 0.3693], ["Ga", 0.0, 0.0, 0.3693], ["Ga", 0.1667, 0.3333, 0.3693], ["Ga", 0.3333, 0.6667, 0.3693], ["Ga", 0.3333, 0.1667, 0.3693], ["Ga", 0.5, 0.5, 0.3693], ["Ga", 0.6667, 0.8333, 0.3693], ["Ga", 0.5, 0.0, 0.3693], ["Ga", 0.6667, 0.3333, 0.3693], ["Ga", 0.8333, 0.6667, 0.3693], ["Ga", 0.8333, 0.1667, 0.3693], ["N", 0.1667, 0.6667, 0.3559], ["N", 0.3333, 1.0, 0.3559], ["N", 0.1667, 0.1667, 0.3559], ["N", 0.3333, 0.5, 0.3559], ["N", 0.5, 0.8333, 0.3559], ["N", 0.5, 0.3333, 0.3559], ["N", 0.6667, 0.6667, 0.3559], ["N", 0.8333, 1.0, 0.3559], ["N", 0.6667, 0.1667, 0.3559], ["N", 0.8333, 0.5, 0.3559], ["N", 0.0, 0.8333, 0.3559], ["N", 1.0, 0.3333, 0.3559], ["H", 0.3333, 1.0, 0.3346], ["H", 0.1667, 0.1667, 0.3346], ["H", 0.3333, 0.5, 0.3346], ["H", 0.5, 0.8333, 0.3346], ["H", 0.6667, 0.6667, 0.3346], ["H", 0.6667, 0.1667, 0.3346], ["H", 0.8333, 0.5, 0.3346], ["H", 0.0, 0.8333, 0.3346], ["H", 1.0, 0.3333, 0.3346], ["Ga", 0.9985, 0.5021, 0.9989], ["Ga", 0.1669, 0.8355, 0.0006], ["Ga", 0.9985, 0.0024, 0.999], ["Ga", 0.1644, 0.3345, 0.0004], ["Ga", 0.3323, 0.6683, 0.9992], ["Ga", 0.3297, 0.1688, 0.9989], ["Ga", 0.496, 0.4992, 0.001], ["Ga", 0.6658, 0.8354, 0.9996], ["Ga", 0.4983, 0.0021, 0.001], ["Ga", 0.666, 0.3365, 0.9991], ["Ga", 0.8324, 0.6683, 0.0006], ["Ga", 0.8329, 0.1687, 0.0008], ["N", 0.1657, 0.668, 0.0129], ["N", 0.3319, 0.0028, 0.0133], ["N", 0.1641, 0.1681, 0.0133], ["N", 0.3301, 0.5017, 0.0135], ["N", 0.4984, 0.8347, 0.0131], ["N", 0.498, 0.3328, 0.0129], ["N", 0.6653, 0.6678, 0.0133], ["N", 0.8322, 0.001, 0.013], ["N", 0.665, 0.1689, 0.0134], ["N", 0.8328, 0.5019, 0.0131], ["N", 0.9996, 0.8356, 0.013], ["N", 0.9994, 0.3368, 0.0134], ["Ga", 0.1665, 0.6665, 0.0539], ["Ga", 0.3333, 0.0006, 0.0543], ["Ga", 0.1664, 0.1667, 0.054], ["Ga", 0.3327, 0.5003, 0.0543], ["Ga", 0.4998, 0.8332, 0.0541], ["Ga", 0.4998, 0.3327, 0.0539], ["Ga", 0.6666, 0.6669, 0.0542], ["Ga", 0.8334, 1.0, 0.054], ["Ga", 0.6666, 0.1673, 0.0542], ["Ga", 0.8334, 0.5, 0.054], ["Ga", 0.0001, 0.8339, 0.0541], ["Ga", 0.0002, 0.3342, 0.0542], ["N", 0.0, 0.5, 0.0677], ["N", 0.1667, 0.8333, 0.0677], ["N", 0.0, 0.0, 0.0677], ["N", 0.1667, 0.3333, 0.0677], ["N", 0.3333, 0.6667, 0.0677], ["N", 0.3333, 0.1667, 0.0677], ["N", 0.5, 0.5, 0.0677], ["N", 0.6667, 0.8333, 0.0677], ["N", 0.5, 0.0, 0.0677], ["N", 0.6667, 0.3333, 0.0677], ["N", 0.8333, 0.6667, 0.0677], ["N", 0.8333, 0.1667, 0.0677], ["Ga", 0.0, 0.5, 0.1086], ["Ga", 0.1667, 0.8333, 0.1086], ["Ga", 0.0, 0.0, 0.1086], ["Ga", 0.1667, 0.3333, 0.1086], ["Ga", 0.3333, 0.6667, 0.1086], ["Ga", 0.3333, 0.1667, 0.1086], ["Ga", 0.5, 0.5, 0.1086], ["Ga", 0.6667, 0.8333, 0.1086], ["Ga", 0.5, 0.0, 0.1086], ["Ga", 0.6667, 0.3333, 0.1086], ["Ga", 0.8333, 0.6667, 0.1086], ["Ga", 0.8333, 0.1667, 0.1086], ["N", 0.1667, 0.6667, 0.1219], ["N", 0.3333, 1.0, 0.1219], ["N", 0.1667, 0.1667, 0.1219], ["N", 0.3333, 0.5, 0.1219], ["N", 0.5, 0.8333, 0.1219], ["N", 0.5, 0.3333, 0.1219], ["N", 0.6667, 0.6667, 0.1219], ["N", 0.8333, 1.0, 0.1219], ["N", 0.6667, 0.1667, 0.1219], ["N", 0.8333, 0.5, 0.1219], ["N", 0.0, 0.8333, 0.1219], ["N", 1.0, 0.3333, 0.1219], ["Ga", 0.1667, 0.6667, 0.1628], ["Ga", 0.3333, 1.0, 0.1628], ["Ga", 0.1667, 0.1667, 0.1628], ["Ga", 0.3333, 0.5, 0.1628], ["Ga", 0.5, 0.8333, 0.1628], ["Ga", 0.5, 0.3333, 0.1628], ["Ga", 0.6667, 0.6667, 0.1628], ["Ga", 0.8333, 1.0, 0.1628], ["Ga", 0.6667, 0.1667, 0.1628], ["Ga", 0.8333, 0.5, 0.1628], ["Ga", 0.0, 0.8333, 0.1628], ["Ga", 1.0, 0.3333, 0.1628], ["N", 0.0, 0.5, 0.1762], ["N", 0.1667, 0.8333, 0.1762], ["N", 0.0, 0.0, 0.1762], ["N", 0.1667, 0.3333, 0.1762], ["N", 0.3333, 0.6667, 0.1762], ["N", 0.3333, 0.1667, 0.1762], ["N", 0.5, 0.5, 0.1762], ["N", 0.6667, 0.8333, 0.1762], ["N", 0.5, 0.0, 0.1762], ["N", 0.6667, 0.3333, 0.1762], ["N", 0.8333, 0.6667, 0.1762], ["N", 0.8333, 0.1667, 0.1762], ["Ga", 0.0, 0.5, 0.2171], ["Ga", 0.1667, 0.8333, 0.2171], ["Ga", 0.0, 0.0, 0.2171], ["Ga", 0.1667, 0.3333, 0.2171], ["Ga", 0.3333, 0.6667, 0.2171], ["Ga", 0.3333, 0.1667, 0.2171], ["Ga", 0.5, 0.5, 0.2171], ["Ga", 0.6667, 0.8333, 0.2171], ["Ga", 0.5, 0.0, 0.2171], ["Ga", 0.6667, 0.3333, 0.2171], ["Ga", 0.8333, 0.6667, 0.2171], ["Ga", 0.8333, 0.1667, 0.2171], ["N", 0.1667, 0.6667, 0.2305], ["N", 0.3333, 1.0, 0.2305], ["N", 0.1667, 0.1667, 0.2305], ["N", 0.3333, 0.5, 0.2305], ["N", 0.5, 0.8333, 0.2305], ["N", 0.5, 0.3333, 0.2305], ["N", 0.6667, 0.6667, 0.2305], ["N", 0.8333, 1.0, 0.2305], ["N", 0.6667, 0.1667, 0.2305], ["N", 0.8333, 0.5, 0.2305], ["N", 0.0, 0.8333, 0.2305], ["N", 1.0, 0.3333, 0.2305], ["H", 0.3333, 1.0, 0.2518], ["H", 0.1667, 0.1667, 0.2518], ["H", 0.3333, 0.5, 0.2518], ["H", 0.5, 0.8333, 0.2518], ["H", 0.6667, 0.6667, 0.2518], ["H", 0.6667, 0.1667, 0.2518], ["H", 0.8333, 0.5, 0.2518], ["H", 0.0, 0.8333, 0.2518], ["H", 1.0, 0.3333, 0.2518], ["O", 0.6825, 0.3299, 0.6245], ["O", 0.5019, 0.0004, 0.627], ["Sc", 0.8096, 0.1725, 0.8851], ["Sc", 0.9983, 0.9594, 0.705], ["O", 0.8017, 0.8827, 0.723], ["Sc", 0.7088, 0.6744, 0.7161], ["O", 0.0012, 0.507, 0.9597], ["O", 0.344, 0.845, 0.9159], ["Sc", 0.169, 0.671, 0.9331], ["O", 0.9933, 0.4171, 0.7293], ["O", 0.1648, 0.5015, 0.9151], ["O", 0.4966, 0.0078, 0.9615], ["Sc", 0.0088, 0.8353, 0.9401], ["O", 0.1519, 0.0017, 0.9148], ["Sc", 0.0186, 0.8293, 0.6481], ["O", 0.8217, 0.144, 0.626], ["Sc", 0.1673, 0.5336, 0.7509], ["O", 0.6921, 0.5453, 0.9131], ["Sc", 0.6446, 0.6487, 0.9426], ["O", 0.5021, 0.4694, 0.72], ["Sc", 0.338, 0.7557, 0.707], ["O", 0.2501, 0.2168, 0.8531], ["O", 0.6524, 0.8221, 0.9611], ["O", 0.6714, 0.9913, 0.6706], ["O", 0.8474, 0.6648, 0.6252], ["O", 0.3075, 0.1544, 0.9606], ["O", 0.6769, 0.492, 0.6706], ["Sc", 0.9549, 0.2786, 0.6967], ["O", 0.5278, 0.5121, 0.6248], ["O", 0.17, 0.8385, 0.9608], ["O", 0.3049, 0.9315, 0.7689], ["O", 0.1883, 0.8642, 0.6259], ["Sc", 0.815, 0.5871, 0.7664], ["O", 0.5239, 0.1926, 0.6704], ["Sc", 0.6768, 0.1646, 0.6505], ["Sc", 0.3284, 0.4959, 0.9367], ["Sc", 0.1466, 0.1659, 0.9356], ["O", 0.7823, 0.1586, 0.7224], ["O", 0.3943, 0.5007, 0.8432], ["O", 0.6588, 0.6288, 0.7602], ["Sc", 0.6858, 0.9628, 0.7118], ["O", 0.0043, 0.9989, 0.9604], ["Sc", 0.3761, 0.4972, 0.6912], ["O", 0.9759, 0.1074, 0.6823], ["O", 0.6502, 0.119, 0.7786], ["O", 0.5776, 0.6812, 0.6844], ["Sc", 0.7264, 0.2719, 0.7486], ["Sc", 0.385, 0.3036, 0.8202], ["O", 0.4836, 0.5032, 0.9627], ["Sc", 0.266, 0.0894, 0.8796], ["Sc", 0.1745, 0.2052, 0.6562], ["Sc", 0.4446, 0.5107, 0.7575], ["O", 0.0163, 0.5016, 0.6243], ["O", 0.3685, 0.3299, 0.7769], ["Sc", 0.6741, 0.1732, 0.9423], ["La", 0.1536, 0.3784, 0.8699], ["O", 0.7554, 0.4566, 0.7263], ["O", 0.0025, 0.201, 0.9096], ["Sc", 0.9954, 0.3352, 0.9377], ["Sc", 0.8566, 0.496, 0.6467], ["O", 0.1597, 0.6937, 0.7298], ["Sc", 0.9527, 0.5684, 0.709], ["Sc", 0.3515, 0.1442, 0.7621], ["O", 0.32, 0.5563, 0.7277], ["Sc", 0.68, 0.6628, 0.6502], ["Sc", 0.508, 0.8351, 0.9362], ["Sc", 0.8366, 0.9923, 0.6483], ["O", 0.3819, 0.8923, 0.6773], ["O", 0.5041, 0.8616, 0.7333], ["O", 0.3281, 0.6406, 0.6739], ["Sc", 0.1131, 0.8343, 0.7498], ["O", 0.6648, 0.8233, 0.6272], ["O", 0.2971, 0.5444, 0.7818], ["O", 0.1809, 0.3396, 0.6251], ["O", 0.6334, 0.0141, 0.9125], ["Sc", 0.1819, 0.5065, 0.644], ["O", 0.3708, 0.3226, 0.6744], ["La", 0.5134, 0.4562, 0.8808], ["O", 0.9961, 0.6527, 0.6717], ["O", 0.0007, 0.6756, 0.9183], ["O", 0.1544, 0.3739, 0.6782], ["O", 0.6813, 0.3432, 0.9605], ["O", 0.0054, 0.006, 0.6267], ["O", 0.335, 0.1731, 0.6264], ["O", 0.4392, 0.1309, 0.9038], ["O", 0.5008, 0.6577, 0.9165], ["O", 0.4356, 0.8345, 0.8069], ["O", 0.4077, 0.1461, 0.8044], ["O", 0.3411, 0.6707, 0.6225], ["Sc", 0.8268, 0.5036, 0.9334], ["O", 0.9249, 0.7251, 0.7269], ["Sc", 0.3364, 0.0131, 0.6534], ["Sc", 0.4895, 0.9371, 0.7709], ["O", 0.8491, 0.3427, 0.6732], ["O", 0.1561, 0.9987, 0.6734], ["O", 0.9372, 0.2778, 0.8561], ["O", 0.6381, 0.107, 0.86], ["O", 0.7732, 0.4064, 0.7824], ["Sc", 0.5601, 0.3378, 0.7033], ["La", 0.6532, 0.2373, 0.8196], ["La", 0.2243, 0.8305, 0.8183], ["O", 0.3053, 0.3382, 0.9096], ["O", 0.1512, 0.0241, 0.7381], ["O", 0.2075, 0.6316, 0.8369], ["O", 0.1595, 0.3314, 0.9608], ["O", 0.3009, 0.9552, 0.8599], ["O", 0.3301, 0.67, 0.9599], ["Sc", 0.3339, 0.0147, 0.9389], ["O", 0.5183, 0.2091, 0.7375], ["O", 0.5617, 0.3673, 0.8414], ["Sc", 0.4783, 0.8181, 0.6495], ["O", 0.0093, 0.7266, 0.7833], ["Sc", 0.3615, 0.632, 0.8189], ["Sc", 0.4727, 0.9906, 0.8835], ["Sc", 0.5099, 0.3392, 0.6433], ["O", 0.821, 0.3188, 0.9147], ["O", 0.8321, 0.6732, 0.961], ["O", 0.8573, 0.826, 0.6711], ["O", 0.8347, 0.1852, 0.9625]]}, "structure_after_r2scan": {"lattice_angstrom": [[9.567, 5.524, 0.0], [-9.567, 5.524, 0.0], [0.0, 0.0, 47.85]], "sites_fractional": [["Ga", 0.0042, 0.4992, 0.5857], ["Ga", 0.1721, 0.8348, 0.5875], ["Ga", 0.0029, 1.0, 0.5876], ["Ga", 0.1699, 0.3313, 0.5864], ["Ga", 0.3356, 0.6666, 0.5845], ["Ga", 0.3324, 0.1637, 0.587], ["Ga", 0.5027, 0.5016, 0.5864], ["Ga", 0.6676, 0.8307, 0.5874], ["Ga", 0.5017, 0.9993, 0.5876], ["Ga", 0.6703, 0.3308, 0.5855], ["Ga", 0.8364, 0.6654, 0.5861], ["Ga", 0.8355, 0.1641, 0.5877], ["N", 0.1684, 0.6681, 0.5726], ["N", 0.3373, 0.0007, 0.5733], ["N", 0.1679, 0.1645, 0.5732], ["N", 0.3359, 0.4985, 0.5726], ["N", 0.5043, 0.835, 0.5732], ["N", 0.5016, 0.3319, 0.5737], ["N", 0.6702, 0.6671, 0.5731], ["N", 0.8348, 0.9972, 0.5738], ["N", 0.6689, 0.1637, 0.5733], ["N", 0.8361, 0.4988, 0.5729], ["N", 0.0035, 0.8335, 0.5738], ["N", 0.0015, 0.3301, 0.5733], ["Ga", 0.1666, 0.6674, 0.5321], ["Ga", 0.334, 0.0001, 0.5325], ["Ga", 0.1667, 0.1662, 0.5324], ["Ga", 0.3336, 0.4994, 0.532], ["Ga", 0.5013, 0.8344, 0.5324], ["Ga", 0.4999, 0.333, 0.5326], ["Ga", 0.6672, 0.6672, 0.5323], ["Ga", 0.8336, 0.9996, 0.5328], ["Ga", 0.6669, 0.1657, 0.5325], ["Ga", 0.8338, 0.5001, 0.5321], ["Ga", 0.0008, 0.8339, 0.5327], ["Ga", 0.9999, 0.3324, 0.5325], ["N", 0.0, 0.5, 0.5187], ["N", 0.1667, 0.8333, 0.5187], ["N", 0.0, 0.0, 0.5187], ["N", 0.1667, 0.3333, 0.5187], ["N", 0.3333, 0.6667, 0.5187], ["N", 0.3333, 0.1667, 0.5187], ["N", 0.5, 0.5, 0.5187], ["N", 0.6667, 0.8333, 0.5187], ["N", 0.5, 0.0, 0.5187], ["N", 0.6667, 0.3333, 0.5187], ["N", 0.8333, 0.6667, 0.5187], ["N", 0.8333, 0.1667, 0.5187], ["Ga", 0.0, 0.5, 0.4778], ["Ga", 0.1667, 0.8333, 0.4778], ["Ga", 0.0, 0.0, 0.4778], ["Ga", 0.1667, 0.3333, 0.4778], ["Ga", 0.3333, 0.6667, 0.4778], ["Ga", 0.3333, 0.1667, 0.4778], ["Ga", 0.5, 0.5, 0.4778], ["Ga", 0.6667, 0.8333, 0.4778], ["Ga", 0.5, 0.0, 0.4778], ["Ga", 0.6667, 0.3333, 0.4778], ["Ga", 0.8333, 0.6667, 0.4778], ["Ga", 0.8333, 0.1667, 0.4778], ["N", 0.1667, 0.6667, 0.4644], ["N", 0.3333, 1.0, 0.4644], ["N", 0.1667, 0.1667, 0.4644], ["N", 0.3333, 0.5, 0.4644], ["N", 0.5, 0.8333, 0.4644], ["N", 0.5, 0.3333, 0.4644], ["N", 0.6667, 0.6667, 0.4644], ["N", 0.8333, 1.0, 0.4644], ["N", 0.6667, 0.1667, 0.4644], ["N", 0.8333, 0.5, 0.4644], ["N", 0.0, 0.8333, 0.4644], ["N", 1.0, 0.3333, 0.4644], ["Ga", 0.1667, 0.6667, 0.4235], ["Ga", 0.3333, 1.0, 0.4235], ["Ga", 0.1667, 0.1667, 0.4235], ["Ga", 0.3333, 0.5, 0.4235], ["Ga", 0.5, 0.8333, 0.4235], ["Ga", 0.5, 0.3333, 0.4235], ["Ga", 0.6667, 0.6667, 0.4235], ["Ga", 0.8333, 1.0, 0.4235], ["Ga", 0.6667, 0.1667, 0.4235], ["Ga", 0.8333, 0.5, 0.4235], ["Ga", 0.0, 0.8333, 0.4235], ["Ga", 1.0, 0.3333, 0.4235], ["N", 0.0, 0.5, 0.4102], ["N", 0.1667, 0.8333, 0.4102], ["N", 0.0, 0.0, 0.4102], ["N", 0.1667, 0.3333, 0.4102], ["N", 0.3333, 0.6667, 0.4102], ["N", 0.3333, 0.1667, 0.4102], ["N", 0.5, 0.5, 0.4102], ["N", 0.6667, 0.8333, 0.4102], ["N", 0.5, 0.0, 0.4102], ["N", 0.6667, 0.3333, 0.4102], ["N", 0.8333, 0.6667, 0.4102], ["N", 0.8333, 0.1667, 0.4102], ["Ga", 0.0, 0.5, 0.3693], ["Ga", 0.1667, 0.8333, 0.3693], ["Ga", 0.0, 0.0, 0.3693], ["Ga", 0.1667, 0.3333, 0.3693], ["Ga", 0.3333, 0.6667, 0.3693], ["Ga", 0.3333, 0.1667, 0.3693], ["Ga", 0.5, 0.5, 0.3693], ["Ga", 0.6667, 0.8333, 0.3693], ["Ga", 0.5, 0.0, 0.3693], ["Ga", 0.6667, 0.3333, 0.3693], ["Ga", 0.8333, 0.6667, 0.3693], ["Ga", 0.8333, 0.1667, 0.3693], ["N", 0.1667, 0.6667, 0.3559], ["N", 0.3333, 1.0, 0.3559], ["N", 0.1667, 0.1667, 0.3559], ["N", 0.3333, 0.5, 0.3559], ["N", 0.5, 0.8333, 0.3559], ["N", 0.5, 0.3333, 0.3559], ["N", 0.6667, 0.6667, 0.3559], ["N", 0.8333, 1.0, 0.3559], ["N", 0.6667, 0.1667, 0.3559], ["N", 0.8333, 0.5, 0.3559], ["N", 0.0, 0.8333, 0.3559], ["N", 1.0, 0.3333, 0.3559], ["H", 0.3333, 1.0, 0.3346], ["H", 0.1667, 0.1667, 0.3346], ["H", 0.3333, 0.5, 0.3346], ["H", 0.5, 0.8333, 0.3346], ["H", 0.6667, 0.6667, 0.3346], ["H", 0.6667, 0.1667, 0.3346], ["H", 0.8333, 0.5, 0.3346], ["H", 0.0, 0.8333, 0.3346], ["H", 1.0, 0.3333, 0.3346], ["Ga", 0.9972, 0.5016, 0.9989], ["Ga", 0.1653, 0.8348, 0.0005], ["Ga", 0.997, 0.0015, 0.9989], ["Ga", 0.1629, 0.3333, 0.0002], ["Ga", 0.3309, 0.6677, 0.9991], ["Ga", 0.3281, 0.1682, 0.9987], ["Ga", 0.4944, 0.4983, 0.0008], ["Ga", 0.6645, 0.8347, 0.9994], ["Ga", 0.4966, 0.0015, 0.0009], ["Ga", 0.6648, 0.3362, 0.9992], ["Ga", 0.8307, 0.6674, 0.0004], ["Ga", 0.8317, 0.1682, 0.0009], ["N", 0.1645, 0.6676, 0.0128], ["N", 0.3303, 0.0022, 0.0132], ["N", 0.1628, 0.1675, 0.0133], ["N", 0.3287, 0.5009, 0.0134], ["N", 0.4972, 0.8342, 0.013], ["N", 0.4966, 0.3322, 0.0128], ["N", 0.6637, 0.6669, 0.0132], ["N", 0.831, 0.0003, 0.013], ["N", 0.6639, 0.1684, 0.0134], ["N", 0.8318, 0.5016, 0.0131], ["N", 0.9981, 0.8347, 0.013], ["N", 0.9985, 0.3364, 0.0134], ["Ga", 0.1664, 0.6665, 0.0539], ["Ga", 0.333, 0.0007, 0.0541], ["Ga", 0.1663, 0.1667, 0.054], ["Ga", 0.3325, 0.5002, 0.0542], ["Ga", 0.4997, 0.8332, 0.054], ["Ga", 0.4996, 0.3327, 0.0538], ["Ga", 0.6665, 0.6669, 0.0541], ["Ga", 0.8333, 0.9999, 0.054], ["Ga", 0.6663, 0.1672, 0.0542], ["Ga", 0.8333, 0.5001, 0.054], ["Ga", 0.9998, 0.8338, 0.054], ["Ga", 0.0002, 0.3342, 0.0541], ["N", 0.0, 0.5, 0.0677], ["N", 0.1667, 0.8333, 0.0677], ["N", 0.0, 0.0, 0.0677], ["N", 0.1667, 0.3333, 0.0677], ["N", 0.3333, 0.6667, 0.0677], ["N", 0.3333, 0.1667, 0.0677], ["N", 0.5, 0.5, 0.0677], ["N", 0.6667, 0.8333, 0.0677], ["N", 0.5, 0.0, 0.0677], ["N", 0.6667, 0.3333, 0.0677], ["N", 0.8333, 0.6667, 0.0677], ["N", 0.8333, 0.1667, 0.0677], ["Ga", 0.0, 0.5, 0.1086], ["Ga", 0.1667, 0.8333, 0.1086], ["Ga", 0.0, 0.0, 0.1086], ["Ga", 0.1667, 0.3333, 0.1086], ["Ga", 0.3333, 0.6667, 0.1086], ["Ga", 0.3333, 0.1667, 0.1086], ["Ga", 0.5, 0.5, 0.1086], ["Ga", 0.6667, 0.8333, 0.1086], ["Ga", 0.5, 0.0, 0.1086], ["Ga", 0.6667, 0.3333, 0.1086], ["Ga", 0.8333, 0.6667, 0.1086], ["Ga", 0.8333, 0.1667, 0.1086], ["N", 0.1667, 0.6667, 0.1219], ["N", 0.3333, 1.0, 0.1219], ["N", 0.1667, 0.1667, 0.1219], ["N", 0.3333, 0.5, 0.1219], ["N", 0.5, 0.8333, 0.1219], ["N", 0.5, 0.3333, 0.1219], ["N", 0.6667, 0.6667, 0.1219], ["N", 0.8333, 1.0, 0.1219], ["N", 0.6667, 0.1667, 0.1219], ["N", 0.8333, 0.5, 0.1219], ["N", 0.0, 0.8333, 0.1219], ["N", 1.0, 0.3333, 0.1219], ["Ga", 0.1667, 0.6667, 0.1628], ["Ga", 0.3333, 1.0, 0.1628], ["Ga", 0.1667, 0.1667, 0.1628], ["Ga", 0.3333, 0.5, 0.1628], ["Ga", 0.5, 0.8333, 0.1628], ["Ga", 0.5, 0.3333, 0.1628], ["Ga", 0.6667, 0.6667, 0.1628], ["Ga", 0.8333, 1.0, 0.1628], ["Ga", 0.6667, 0.1667, 0.1628], ["Ga", 0.8333, 0.5, 0.1628], ["Ga", 0.0, 0.8333, 0.1628], ["Ga", 1.0, 0.3333, 0.1628], ["N", 0.0, 0.5, 0.1762], ["N", 0.1667, 0.8333, 0.1762], ["N", 0.0, 0.0, 0.1762], ["N", 0.1667, 0.3333, 0.1762], ["N", 0.3333, 0.6667, 0.1762], ["N", 0.3333, 0.1667, 0.1762], ["N", 0.5, 0.5, 0.1762], ["N", 0.6667, 0.8333, 0.1762], ["N", 0.5, 0.0, 0.1762], ["N", 0.6667, 0.3333, 0.1762], ["N", 0.8333, 0.6667, 0.1762], ["N", 0.8333, 0.1667, 0.1762], ["Ga", 0.0, 0.5, 0.2171], ["Ga", 0.1667, 0.8333, 0.2171], ["Ga", 0.0, 0.0, 0.2171], ["Ga", 0.1667, 0.3333, 0.2171], ["Ga", 0.3333, 0.6667, 0.2171], ["Ga", 0.3333, 0.1667, 0.2171], ["Ga", 0.5, 0.5, 0.2171], ["Ga", 0.6667, 0.8333, 0.2171], ["Ga", 0.5, 0.0, 0.2171], ["Ga", 0.6667, 0.3333, 0.2171], ["Ga", 0.8333, 0.6667, 0.2171], ["Ga", 0.8333, 0.1667, 0.2171], ["N", 0.1667, 0.6667, 0.2305], ["N", 0.3333, 1.0, 0.2305], ["N", 0.1667, 0.1667, 0.2305], ["N", 0.3333, 0.5, 0.2305], ["N", 0.5, 0.8333, 0.2305], ["N", 0.5, 0.3333, 0.2305], ["N", 0.6667, 0.6667, 0.2305], ["N", 0.8333, 1.0, 0.2305], ["N", 0.6667, 0.1667, 0.2305], ["N", 0.8333, 0.5, 0.2305], ["N", 0.0, 0.8333, 0.2305], ["N", 1.0, 0.3333, 0.2305], ["H", 0.3333, 1.0, 0.2518], ["H", 0.1667, 0.1667, 0.2518], ["H", 0.3333, 0.5, 0.2518], ["H", 0.5, 0.8333, 0.2518], ["H", 0.6667, 0.6667, 0.2518], ["H", 0.6667, 0.1667, 0.2518], ["H", 0.8333, 0.5, 0.2518], ["H", 0.0, 0.8333, 0.2518], ["H", 1.0, 0.3333, 0.2518], ["O", 0.6777, 0.3243, 0.6246], ["O", 0.498, 0.9952, 0.627], ["Sc", 0.8061, 0.1685, 0.8859], ["Sc", 0.9904, 0.9523, 0.7049], ["O", 0.7936, 0.8744, 0.7227], ["Sc", 0.7, 0.6658, 0.7167], ["O", 0.9985, 0.5067, 0.9599], ["O", 0.3401, 0.8437, 0.9161], ["Sc", 0.1654, 0.6694, 0.9334], ["O", 0.9898, 0.4095, 0.7291], ["O", 0.1601, 0.4997, 0.9154], ["O", 0.4927, 0.0072, 0.9615], ["Sc", 0.0047, 0.8328, 0.9403], ["O", 0.1455, 0.9972, 0.9148], ["Sc", 0.0146, 0.8219, 0.6485], ["O", 0.8167, 0.1382, 0.626], ["Sc", 0.1609, 0.5275, 0.7509], ["O", 0.6885, 0.5431, 0.913], ["Sc", 0.6404, 0.6471, 0.9423], ["O", 0.4947, 0.4611, 0.7198], ["Sc", 0.3284, 0.7475, 0.7067], ["O", 0.2367, 0.2068, 0.8532], ["O", 0.6492, 0.8207, 0.9611], ["O", 0.666, 0.9847, 0.6706], ["O", 0.8443, 0.6599, 0.6252], ["O", 0.304, 0.1531, 0.9605], ["O", 0.6718, 0.4851, 0.6709], ["Sc", 0.9487, 0.2705, 0.6971], ["O", 0.5265, 0.5073, 0.6247], ["O", 0.1666, 0.837, 0.9608], ["O", 0.2883, 0.9158, 0.7705], ["O", 0.1837, 0.8596, 0.6257], ["Sc", 0.8024, 0.5703, 0.7666], ["O", 0.5184, 0.1864, 0.6702], ["Sc", 0.6716, 0.1579, 0.6508], ["Sc", 0.3244, 0.4939, 0.9368], ["Sc", 0.1409, 0.1636, 0.9354], ["O", 0.774, 0.1501, 0.7225], ["O", 0.3893, 0.4875, 0.8424], ["O", 0.6483, 0.6154, 0.7605], ["Sc", 0.6759, 0.9542, 0.7122], ["O", 0.0011, 0.9964, 0.9604], ["Sc", 0.3698, 0.49, 0.6912], ["O", 0.9708, 0.1007, 0.6823], ["O", 0.6322, 0.1008, 0.7787], ["O", 0.5726, 0.674, 0.6845], ["Sc", 0.7077, 0.2536, 0.749], ["Sc", 0.3726, 0.2929, 0.8206], ["O", 0.4806, 0.5012, 0.9626], ["Sc", 0.2553, 0.0794, 0.879], ["Sc", 0.1684, 0.1997, 0.6561], ["Sc", 0.4342, 0.4988, 0.7573], ["O", 0.0115, 0.4969, 0.6242], ["O", 0.3558, 0.3178, 0.7769], ["Sc", 0.6716, 0.1714, 0.9428], ["La", 0.1482, 0.3801, 0.8696], ["O", 0.7444, 0.4408, 0.727], ["O", 0.9945, 0.1967, 0.9101], ["Sc", 0.9917, 0.3343, 0.9378], ["Sc", 0.8512, 0.4895, 0.647], ["O", 0.1505, 0.6851, 0.7298], ["Sc", 0.9421, 0.555, 0.7092], ["Sc", 0.3374, 0.1316, 0.7628], ["O", 0.3119, 0.5482, 0.7274], ["Sc", 0.6765, 0.657, 0.6505], ["Sc", 0.5043, 0.8331, 0.9363], ["Sc", 0.832, 0.9862, 0.6484], ["O", 0.3758, 0.8854, 0.677], ["O", 0.4925, 0.8529, 0.7332], ["O", 0.3244, 0.6346, 0.6737], ["Sc", 0.099, 0.8202, 0.7506], ["O", 0.6611, 0.8175, 0.6271], ["O", 0.293, 0.5394, 0.7815], ["O", 0.1776, 0.3359, 0.6249], ["O", 0.6292, 0.0131, 0.913], ["Sc", 0.1769, 0.5011, 0.6441], ["O", 0.3647, 0.316, 0.674], ["La", 0.5049, 0.4393, 0.8815], ["O", 0.9891, 0.6452, 0.6723], ["O", 0.9973, 0.674, 0.9183], ["O", 0.1484, 0.3668, 0.678], ["O", 0.6779, 0.3415, 0.9607], ["O", 0.0016, 0.002, 0.6267], ["O", 0.332, 0.1685, 0.6261], ["O", 0.4299, 0.1287, 0.903], ["O", 0.4959, 0.6561, 0.9166], ["O", 0.4205, 0.8205, 0.8081], ["O", 0.397, 0.137, 0.8045], ["O", 0.3356, 0.6652, 0.6224], ["Sc", 0.8224, 0.5016, 0.9335], ["O", 0.9109, 0.709, 0.7277], ["Sc", 0.3313, 0.0079, 0.6535], ["Sc", 0.4717, 0.9192, 0.7715], ["O", 0.8442, 0.3376, 0.6737], ["O", 0.1508, 0.9927, 0.6733], ["O", 0.9314, 0.2746, 0.8565], ["O", 0.6337, 0.0975, 0.8605], ["O", 0.7571, 0.3886, 0.7827], ["Sc", 0.5519, 0.3283, 0.7035], ["La", 0.6402, 0.2223, 0.8199], ["La", 0.2065, 0.8088, 0.8193], ["O", 0.2971, 0.3346, 0.91], ["O", 0.1382, 0.0104, 0.7386], ["O", 0.1968, 0.6087, 0.8375], ["O", 0.1552, 0.3292, 0.9608], ["O", 0.2942, 0.9471, 0.8598], ["O", 0.3268, 0.6688, 0.96], ["Sc", 0.3293, 0.0137, 0.9388], ["O", 0.5027, 0.1953, 0.7373], ["O", 0.5479, 0.3495, 0.8427], ["Sc", 0.4731, 0.8115, 0.6495], ["O", 0.9977, 0.7072, 0.784], ["Sc", 0.3553, 0.6197, 0.819], ["Sc", 0.4668, 0.9871, 0.8838], ["Sc", 0.5055, 0.334, 0.6434], ["O", 0.8171, 0.3176, 0.915], ["O", 0.8276, 0.6707, 0.961], ["O", 0.8535, 0.8206, 0.671], ["O", 0.8323, 0.1843, 0.9628]]}, "definitions": "The barrier for holes is the channel's valence edge less the insulator's, and that for electrons is the insulator's conduction edge less the channel's. By our own rule, the glass's valence edge passes over one filled level for every 20 anions, which in oxides usually puts it 0.2 to 0.7 eV under the highest, and with nitrogen can put it further. Its conduction edge passes over up to as many empty levels that are spread over fewer than ten atoms.", "run_times": ["r²SCAN and HSE06 on the channel's crystal (4 atoms): 11 s on 16 vCPUs (Intel Xeon).", "melt, quench and vibrations of the glass with PET-MAD, 6 runs (105 atoms): 1,519 to 2,033 s each on 4 vCPUs (AMD EPYC).", "r²SCAN relaxation of the glass in the DFT code, 6 runs (105 atoms): 124 to 227 s each on 16 vCPUs (AMD EPYC).", "levels of the glass in the DFT code, once with HSE06 and twice with dielectric-dependent PBE0, 6 runs (105 atoms): 222 to 394 s each on 16 vCPUs (AMD EPYC).", "melt and quench of the insulator on the channel with PET-MAD, 10 runs (287 atoms): 1,074 to 1,671 s each on 16 vCPUs (AMD EPYC, Intel Xeon).", "r²SCAN relaxation of the stack in the DFT code, 10 runs (377 atoms): 368 to 923 s each on 16 vCPUs (Intel Xeon)."]}